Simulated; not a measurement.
{"formula": "NaTlGa2Cl8", "space_group": "R-3", "property": "refractive index and optical absorption", "method": {"name": "r²SCAN+rVV10 by independent particles, moved to HSE06's gap, without excitons, local fields, phonons or spin–orbit coupling", "program": "dft", "known_error": "In our tests on 54 crystals with direct gaps over 1.2 eV, it missed the refractive index measured below the gap by 3% on average, while Abbe numbers were about a quarter too high, and absorption near the edge was often only half the measured."}, "notes": ["If p, d or f levels of Tl form a band edge, spin–orbit coupling mixes them, which can shrink the spread between polarisations.", "The onsets share the error of HSE06's gap. In our tests on ten halides of Tl or Pb, HSE06 without spin–orbit coupling missed the measured gap by 0.3 eV on average, either way.", "In our tests on five halides of Tl or Pb, HSE06's gap with the coupling was 0.4 to 1.0 eV narrower than the measured one.", "The remaining notes are on the crystal's structure and ground state.", "Without spin–orbit coupling, the gap in r²SCAN+rVV10 of a halide of Tl or Pb is typically about 10% too narrow.", "With spin–orbit coupling a gap in r²SCAN+rVV10 is usually too narrow, so it needn't be nearer the real one than the gap without."], "caution": "Some of these results are doubtful; see the notes after them.", "values": {"refractive_index_at_long_wavelengths": 1.77, "electronic_permittivity": 3.12, "refractive_index_at_589_nm": 1.79, "refractive_index_at_589_nm_by_polarisation": {"across c": 1.8, "along c": 1.79}, "birefringence_at_long_wavelengths": 0.006, "birefringence_at_589_nm": 0.007, "abbe_number": 39, "onset_of_direct_absorption_at_1_per_μm_eV": 6.26, "onset_above_band_gap_eV": 0.05, "onset_of_direct_absorption_at_10_per_μm_eV": 6.46, "direct_absorption_at_589_nm_per_μm": 0, "efficiency_of_an_ideal_solar_cell_0.5_μm_thick_by_direct_absorption_percent": 0.0}, "structure": {"cell": {"a": 6.339, "c": 26.901}, "sites": [["Na", "3a", 0, 0, 0], ["Tl", "3b", 0, 0, 0.5], ["Ga", "6c", 0, 0, 0.2474], ["Cl", "6c", 0, 0, 0.1664], ["Cl", "18f", -0.0065, 0.3536, 0.9394]], "relaxed_in": "r²SCAN+rVV10", "starting_structure": "a calculated one from the Alexandria database"}, "ground_state": {"method": "r²SCAN+rVV10", "program": "dft", "energy_above_hull_meV_per_atom": 0, "magnetic_order": "none"}, "notes_on_the_results": {"notes": ["Every transition is moved up by 0.91 eV, which makes the least direct gap 6.26 eV, as in HSE06. The band gap in HSE06 is 6.21 eV, and without phonons nothing is absorbed between the two.", "The transition across r²SCAN+rVV10's least direct gap, at Γ, is allowed: its Kane energy 2|p|²/m is 2.80 eV, as a mean over polarisations (4.2 across c and 0.00 along c). That is summed over the 2 transitions within about 0.03 eV of the lowest.", "Some polarisation reaches 1 per μm at 6.26 eV, and at 6.39 eV all of them do, a spread of 0.13 eV. By axis, it is first reached at 6.26 eV across c and 6.39 eV along c.", "Up to 13 eV, the mean ε₂, smoothed by 0.1 eV, has peaks of 5.1 at 7.4 eV, 6.1 at 9.6 eV and 4.0 at 11.9 eV.", "Spin–orbit coupling, which is left out, narrows the least direct gap by 0.28 eV, and may move the onsets by as much."]}, "run_times": {"this_property": ["HSE06 single point with band energies (12 atoms, 25 k-points, bands at 3 k-points): 24 s on 16 vCPUs (Intel Xeon).", "r²SCAN+rVV10 single point with independent-particle optics (12 atoms, 81 k-points, 109 bands, k·p interpolation between the k-points): 57 s on 4 vCPUs (Intel Xeon).", "r²SCAN+rVV10 single point with independent-particle optics (12 atoms, 81 k-points, 1 k-point for the optics, 32 empty bands): 31 s on 4 vCPUs (Intel Xeon).", "Together these used 12 vCPU-minutes."]}}